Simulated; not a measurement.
{"formula": "La3Cu4In2", "space_group": "C2/m", "property": "plasma frequency and Fermi velocity", "method": {"name": "r²SCAN", "program": "The DFT code and BoltzTraP2 26.3.1", "known_error": "In our tests on 28 metals, its plasma frequencies missed the measured ones by 13% in the median and were mostly too high, most of all in the magnets Fe and FeSn, at 1.7 and 2.6 times the measured."}, "notes": ["BoltzTraP2 interpolated the bands from 2101 irreducible k-points. The sums over the Fermi surface are at 300 K, without spin–orbit coupling. The plasma frequency is Drude's, unscreened. All electrons are taken to have one mean free path λ, which isn't calculated. Correlations that make electrons heavier are left out."], "structure": {"cell": {"a": 10.389, "b": 4.444, "c": 8.993, "beta": 95.72}, "sites": [["La", "2a", 0, 0, 0], ["La", "4i", 0.3717, 0, 0.6216], ["Cu", "4i", 0.0737, 0, 0.6237], ["Cu", "4i", 0.2771, 0, 0.9315], ["In", "4i", 0.3223, 0, 0.2253]], "relaxed_in": "r²SCAN", "starting_structure": "a calculated one from the Alexandria database"}, "values": {"plasma_frequency_eV": 2.99, "rms_fermi_velocity_1e5_m_per_s": 3.45, "resistivity_times_mean_free_path_1e-16_ohm_m2": 20.8, "lowest_plasma_frequency_eV": 2.41, "highest_plasma_frequency_eV": 3.66, "resistivity_times_mean_free_path_along_best_axis_1e-16_ohm_m2": 14.9, "resistivity_times_mean_free_path_along_worst_axis_1e-16_ohm_m2": 30.2}, "ground_state": {"method": "r²SCAN", "program": "dft", "energy_above_hull_meV_per_atom": 50, "magnetic_order": "none"}, "notes_on_the_results": {"notes": ["The plasma frequency is 3.66 eV along b, 2.77 at 13° from [101] and 2.41 at 5° from [10−1], with a root mean square of 2.99. On their own k-mesh, these sums have 0.66 states per eV and atom at the Fermi level.", "The resistivity times λ is 14.9 × 10⁻¹⁶ Ω m² along b, 22.5 at 8° from [101] and 30.2 along [10−1], with a harmonic mean of 20.8."]}, "run_times": {"this_property": ["r²SCAN single point with band energies, 8 runs (9 atoms, 243 k-points): from 14 s (bands at 124 k-points) to 34 s (bands at 770 k-points) on 16 vCPUs (AMD EPYC), summing to 3.1 min.", "BoltzTraP2, band interpolation and Boltzmann transport, 4 runs (9 atoms, 7 bands): from 4 s (124 irreducible k-points) to 23 s (2,101 irreducible k-points) on 4 vCPUs (AMD EPYC), summing to 36 s.", "Together these used 52 vCPU-minutes."]}}